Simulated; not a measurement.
{"formula": "SrS4O13", "space_group": "C2/c", "property": "electric field gradients and quadrupole couplings", "method": {"name": "r²SCAN", "program": "dft", "known_error": "In our tests on 74 crystals, 83 quadrupole couplings of various elements lay typically 10% from the measured ones, and within 25% four times in five, though small ones can be far off."}, "notes": ["The gradients are for atoms at rest. Vzz is the tensor's principal value of largest size. A coupling is the size of eQVzz/h, for the isotope's tabulated quadrupole moment Q (Stone, IAEA, INDC(NDS)-0833, 2021). A site's number counts its element's sites in the structure's order.", "The remaining notes are on the crystal's structure and ground state.", "The gap in r²SCAN is typically 20 to 30% too narrow, by our tests."], "caution": "Some of these results are doubtful; see the notes after them.", "structure": {"cell": {"a": 9.079, "b": 11.556, "c": 9.392, "beta": 98.34}, "sites": [["Sr", "4e", 0, 0.1926, 0.25], ["S", "8f", 0.1006, 0.3307, 0.8845], ["S", "8f", 0.2389, 0.0534, 0.5778], ["O", "4e", 0, 0.6045, 0.25], ["O", "8f", 0.006, 0.2611, 0.9577], ["O", "8f", 0.1254, 0.0072, 0.1388], ["O", "8f", 0.1456, 0.4373, 0.9756], ["O", "8f", 0.1537, 0.3837, 0.3256], ["O", "8f", 0.1987, 0.1017, 0.4371], ["O", "8f", 0.2223, 0.2775, 0.8298]], "relaxed_in": "r²SCAN", "starting_structure": "a guess, made by putting other elements into another crystal's structure, and relaxing or resizing it with learned potentials"}, "values": {"sites": {"Sr": {"Vzz_1e21_V_per_m2": 3.94, "asymmetry": 0.72, "isotope": "87Sr", "quadrupole_coupling_size_MHz": 29.1, "highest_NQR_line_MHz": 4.64}, "S1": {"Vzz_1e21_V_per_m2": -7.58, "asymmetry": 0.9, "isotope": "33S", "quadrupole_coupling_size_MHz": 12.7, "highest_NQR_line_MHz": 7.17}, "S2": {"Vzz_1e21_V_per_m2": 9.72, "asymmetry": 0.04, "isotope": "33S", "quadrupole_coupling_size_MHz": 16.3, "highest_NQR_line_MHz": 8.15}, "O1": {"Vzz_1e21_V_per_m2": 17.7, "asymmetry": 0.77, "Vzz_axis": "at 27° to its shortest bond (to S)", "isotope": "17O", "quadrupole_coupling_size_MHz": 11.0, "highest_NQR_line_MHz": 3.02}, "O2": {"Vzz_1e21_V_per_m2": 12.4, "asymmetry": 0.25, "Vzz_axis": "towards a neighbouring S", "isotope": "17O", "quadrupole_coupling_size_MHz": 7.68, "highest_NQR_line_MHz": 2.28}, "O3": {"Vzz_1e21_V_per_m2": 13.0, "asymmetry": 0.45, "Vzz_axis": "towards a neighbouring S", "isotope": "17O", "quadrupole_coupling_size_MHz": 8.03, "highest_NQR_line_MHz": 2.32}, "O4": {"Vzz_1e21_V_per_m2": 15.8, "asymmetry": 0.66, "Vzz_axis": "at 19° to its shortest bond (to S)", "isotope": "17O", "quadrupole_coupling_size_MHz": 9.78, "highest_NQR_line_MHz": 2.74}, "O5": {"Vzz_1e21_V_per_m2": 13.0, "asymmetry": 0.38, "Vzz_axis": "towards a neighbouring S", "isotope": "17O", "quadrupole_coupling_size_MHz": 8.05, "highest_NQR_line_MHz": 2.35}, "O6": {"Vzz_1e21_V_per_m2": 13.0, "asymmetry": 0.41, "Vzz_axis": "towards a neighbouring S", "isotope": "17O", "quadrupole_coupling_size_MHz": 8.07, "highest_NQR_line_MHz": 2.35}, "O7": {"Vzz_1e21_V_per_m2": 12.2, "asymmetry": 0.13, "Vzz_axis": "towards a neighbouring S", "isotope": "17O", "quadrupole_coupling_size_MHz": 7.57, "highest_NQR_line_MHz": 2.26}}}, "ground_state": {"method": "r²SCAN", "program": "dft", "energy_above_hull_meV_per_atom": 0, "magnetic_order": "none"}, "notes_on_the_results": {"notes": ["By Löwdin's projections, O1's p orbital along the axis of Vzz holds 1.35 electrons, and the two across it 1.78 each on average; O4's p orbital along the axis of Vzz holds 1.38 electrons, and the two across it 1.76 each on average; O6's p orbital along the axis of Vzz holds 1.44 electrons, and the two across it 1.75 each on average. These counts move charge from anions to cations, so they compare only between sites with like neighbours, and to about 0.03 electron. In our tests such counts followed large changes of a gradient, but not always those of about 10%.", "Where the asymmetry is near 1, Vzz's sign and axis say little."]}, "run_times": {"this_property": ["r²SCAN single point with electric field gradients (36 atoms, 100 k-points): 16 s on 16 vCPUs (AMD EPYC).", "r²SCAN single point (36 atoms, 100 k-points): 27 s on 16 vCPUs (AMD EPYC).", "Together these used 11 vCPU-minutes."]}}